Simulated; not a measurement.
{"formula": "Pd3Cu4Ag", "space_group": "I4/mmm", "property": "plasma frequency and Fermi velocity", "method": {"name": "r²SCAN", "program": "The DFT code and BoltzTraP2 26.3.1", "known_error": "In our tests on 28 metals, its plasma frequencies missed the measured ones by 13% in the median and were mostly too high, most of all in the magnets Fe and FeSn, at 1.7 and 2.6 times the measured."}, "notes": ["BoltzTraP2 interpolated the bands from 1183 irreducible k-points. The sums over the Fermi surface are at 300 K, without spin–orbit coupling. The plasma frequency is Drude's, unscreened. All electrons are taken to have one mean free path λ, which isn't calculated. Correlations that make electrons heavier are left out."], "values": {"plasma_frequency_eV": 5.57, "rms_fermi_velocity_1e5_m_per_s": 8.39, "resistivity_times_mean_free_path_1e-16_ohm_m2": 13.6, "lowest_plasma_frequency_eV": 5.51, "highest_plasma_frequency_eV": 5.7, "resistivity_times_mean_free_path_along_best_axis_1e-16_ohm_m2": 12.9, "resistivity_times_mean_free_path_along_worst_axis_1e-16_ohm_m2": 14.1}, "structure": {"cell": {"a": 4.235, "c": 12.01}, "sites": [["Pd", "2a", 0, 0, 0], ["Pd", "4e", 0, 0, 0.2491], ["Cu", "8g", 0, 0.5, 0.1277], ["Ag", "2b", 0, 0, 0.5]], "relaxed_in": "r²SCAN", "starting_structure": "a calculated one from the Alexandria database"}, "ground_state": {"method": "r²SCAN", "program": "dft", "energy_above_hull_meV_per_atom": 13, "magnetic_order": "none"}, "notes_on_the_results": {"notes": ["The plasma frequency is 5.51 eV in the ab plane and 5.70 along c, with a root mean square of 5.57. On their own k-mesh, these sums have 0.23 states per eV and atom at the Fermi level.", "The resistivity times λ is 14.1 × 10⁻¹⁶ Ω m² in the ab plane and 12.9 along c, with a harmonic mean of 13.6."]}, "run_times": {"this_property": ["r²SCAN single point with band energies, 2 runs (8 atoms, 400 k-points): 16 s (bands at 87 k-points) and 20 s (bands at 180 k-points) on 4 vCPUs (AMD EPYC).", "r²SCAN single point with band energies, 6 runs (8 atoms, 400 k-points): from 11 s (bands at 320 k-points) to 18 s (bands at 591 k-points) on 16 vCPUs (AMD EPYC), summing to 82 s.", "BoltzTraP2, band interpolation and Boltzmann transport, 4 runs (8 atoms): from 14 s (7 bands, 180 irreducible k-points) to 22 s (7 bands, 1,183 irreducible k-points) on 4 vCPUs (AMD EPYC), summing to 72 s.", "Together these used 29 vCPU-minutes."]}}